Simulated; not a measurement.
{"formula": "Cs5OCl2F", "space_group": "Cmc2_1", "property": "relaxed structure and formation energy", "method": {"name": "r²SCAN+rVV10", "program": "dft"}, "notes": ["The hull is built from a list of measured and predicted phases of these elements, in the same method. Most of those were relaxed by a learned potential and then loosely by DFT, which in a few left the potential's cell as it was.", "A label such as Cs1 counts that element's sites, in the structure's order.", "The formation energy is relative to bcc Cs, O₂ molecules, Cl₂ molecules and F₂ molecules.", "Our list of phases has no other structure of this formula, so none was compared.", "The gap in r²SCAN+rVV10 is typically 20 to 30% too narrow, by our tests."], "structure": {"cell": {"a": 4.492, "b": 19.402, "c": 14.26}, "sites": [["Cs", "4a", 0, -0.0039, 0], ["Cs", "4a", 0, 0.1422, 0.2836], ["Cs", "4a", 0, 0.1908, 0.8952], ["Cs", "4a", 0, 0.2255, 0.6311], ["Cs", "4a", 0, 0.426, 0.2202], ["O", "4a", 0, 0.2844, 0.264], ["Cl", "4a", 0, 0.3651, 0.9773], ["Cl", "4a", 0, 0.3972, 0.5979], ["F", "4a", 0, 0.0421, 0.8231]], "relaxed_in": "r²SCAN+rVV10", "before_relaxation": {"source": "a calculated one from the Alexandria database", "space_group": "Cmc2_1", "cell": {"a": 4.581, "b": 20.068, "c": 15.15}, "sites": [["Cs", "4a", 0, 0.0035, 0], ["Cs", "4a", 0, 0.1372, 0.2899], ["Cs", "4a", 0, 0.2042, 0.8811], ["Cs", "4a", 0, 0.2338, 0.6302], ["Cs", "4a", 0, 0.4197, 0.2288], ["O", "4a", 0, 0.275, 0.2595], ["Cl", "4a", 0, 0.3708, 0.9851], ["Cl", "4a", 0, 0.4079, 0.6218], ["F", "4a", 0, 0.0604, 0.8351]]}}, "values": {"formation_energy_eV_per_atom": -2.055, "energy_above_hull_meV_per_atom": 43, "cohesive_energy_eV_per_atom": 3.19, "band_gap_eV": 2.02, "gap_is_direct": false, "least_direct_gap_eV": 2.1, "density_g_per_cm3": 4.12, "volume_Å3_per_atom": 34.52, "magnetic_order": "none", "dimensions_of_bonding": 3, "is_polar": true, "nearest_neighbours_Å": {"Cs–F": 2.68, "Cs–O": 2.77, "Cs–Cl": 3.36}, "neighbours": {"Cs1": "1 F at 2.68 Å and 4 Cl (2 at 3.36 and 2 at 3.41 Å) [CsFCl₄ square pyramid]", "Cs2": "1 O at 2.77 Å, 4 Cl (2 at 3.55 and 2 at 3.56 Å) and 1 F at 3.62 Å [CsOCl₄F octahedron, uneven bonds, angles 78 to 100°]", "Cs3": "2 O at 2.96 Å, 1 F at 3.06 Å, 3 Cl (1 at 3.58 and 2 at 4.04 Å) and 4 Cs (1 at 3.83, 2 at 4.05 and 1 at 4.06 Å) [CsO₂FCl₃ octahedron, uneven bonds, angles 68 to 100°]", "Cs4": "2 O at 2.94 Å (99° apart) and 3 Cl (1 at 3.37 and 2 at 3.60 Å) [distorted CsO₂Cl₃ square pyramid]", "Cs5": "2 F at 2.75 Å, 1 O at 2.82 Å and 2 Cl at 3.66 and 3.85 Å [distorted CsF₂OCl₂ trigonal bipyramid]", "O": "6 Cs at 2.77 to 2.96 Å", "Cl1": "8 Cs at 3.41 to 3.66 Å", "Cl2": "8 Cs at 3.36 to 4.04 Å", "F": "5 Cs (4 at 2.68 to 3.06 and 1 at 3.62 Å)"}, "lowest_mixture_of_other_formulas": [{"formula": "Cs3OCl", "space_group": "Pnma", "share_of_atoms": 0.556, "formation_energy_eV_per_atom": -1.672, "structure_is_from": "the Materials Project"}, {"formula": "CsCl", "space_group": "Pm-3m", "share_of_atoms": 0.222, "formation_energy_eV_per_atom": -2.341, "structure_is_from": "the Materials Project"}, {"formula": "CsF", "space_group": "Fm-3m", "share_of_atoms": 0.222, "formation_energy_eV_per_atom": -2.919, "structure_is_from": "the Materials Project"}], "energy_above_that_mixture_meV_per_atom": 43}, "notes_on_the_results": {"notes": ["DFT reaches this structure both by itself and after a learned potential has taken the relaxation's first steps. No distortion of lower symmetry was looked for, except any that an order of spins or orbitals brings, so the crystal may be unstable against one.", "No moments survive from a start with parallel spins.", "The band gap is indirect, from the zone-boundary point k = (0.5, 0.5, 0.5) to Γ. The least direct gap lies at Γ. Here k is in the reciprocal axes of the conventional cell."], "on_the_method": {"known_error": "On compounds with a large volume per atom in our tests, it missed measured formation enthalpies by 0.06 eV per atom and volumes by 1.7% on average. Its competing phases and elements may have used any of our builds. Put on one zero, their energies agreed within 0.13 meV per atom in nine of ten, but about one magnetic run in fifty ended in another state."}}, "run_times": {"relaxation_and_ground_state": ["The learned potential PET-MAD, first guess at the structure, which DFT may not use (18 atoms): 10 s on 4 vCPUs (AMD EPYC).", "r²SCAN+rVV10 single point (18 atoms, 20 k-points, spin-polarised): 37 s on 4 vCPUs (Intel Xeon).", "r²SCAN+rVV10 single point, 2 runs (18 atoms): 12 s (20 k-points, spin-polarised) and 14 s (80 k-points) on 16 vCPUs.", "r²SCAN+rVV10 relaxation, 2 runs (18 atoms): 16 s (10 k-points, 7 steps) and 18 s (20 k-points, 8 steps) on 16 vCPUs.", "r²SCAN+rVV10 single point with band energies, 2 runs (18 atoms, 20 k-points): 17 s (bands at 34 k-points) and 26 s (bands at 55 k-points) on 16 vCPUs (Intel Xeon).", "Together these used 31 vCPU-minutes."]}}